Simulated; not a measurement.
{"formula": "Cu3VTeS3", "space_group": "R3m", "property": "lattice thermal conductivity", "of": {"temperature_K": 600}, "method": {"name": "the phonons' Boltzmann equation with three-phonon, four-phonon and isotope scattering, and wave-like tunnelling between branches, on forces from r²SCAN", "program": "The DFT code, phono3py 4.13 and FourPhonon 1.3, with our own scripts for the force constants", "known_error": "In our test of r²SCAN near 300 K on 7 crystals with such strongly damped phonons, it was typically a factor of 1.4 from the measured value, and mostly too low."}, "notes": ["Te and S are ordered here on sites with like surroundings, over which a real sample may mix them at random. The conductivity is the ordered model's. Scattering by disorder is left out, so the disordered alloy's may be several times lower, above all where it mixes unlike masses.", "The conductivity is a mean over directions, for the perfect lattice as it is at 0 K, whether or not that survives to this temperature.", "The force constants were fitted to the forces in 170 randomly displaced supercells, with Born charges found by perturbation theory with r²SCAN.", "The strongest bonds set the cubic forces' share, which says little of a loosely held atom.", "The carriers' medians are weighted by the heat that each mode carries, and that of the free path needn't be the product of the other two. These medians follow whichever modes still carry the heat, so more scattering can raise them.", "Branches are counted from the lowest at each wavevector.", "The phonons' mesh has 1,701 wavevectors, and a listed mode's share of the heat is that of all its equivalent wavevectors together. The modes nearest Γ also stand for the longer waves that the mesh misses, so their shares, and those of the lowest frequencies, depend on the mesh. The four-phonon rates are sampled at random, so the lifetime and share of a mode that is scattered mostly that way can be far off.", "Tunnelling between branches is in the conductivity, and is left out of the shares of the heat and of the medians.", "Wavevectors q are in the reciprocal axes of the conventional cell.", "The values leave out spin–orbit coupling.", "The remaining notes are on the crystal's structure and ground state.", "r²SCAN puts Cu's and Ag's filled d levels too high, so such a compound's gap is typically 0.6 to 1.1 eV too narrow, and can close."], "caution": "Some of these results are doubtful; see the notes after them.", "values": {"conductivity_W_per_m_K": 3.5, "conductivity_by_axis_W_per_m_K": {"a": 3.4, "b": 3.4, "c": 3.6}, "isotopically_pure_conductivity_W_per_m_K": 3.5, "conductivity_in_100_nm_grains_W_per_m_K": 2.1, "frequency_below_which_heat_is_carried_in_100_nm_grains_cm-1": {"50%": 48, "90%": 72}, "percent_of_heat_by_the_lowest_three_branches_in_100_nm_grains": 92, "lattice_thermal_diffusivity_mm2_per_s": 1.8, "isochoric_heat_capacity_MJ_per_m3_K": 1.93, "heat_carriers": {"median_free_path_nm": 50, "median_speed_km_per_s": 2.1, "median_lifetime_ps": 22, "percent_of_heat_capacity_that_carries_half_the_heat": 0.85}, "frequency_below_which_heat_is_carried_cm-1": {"50%": 42, "90%": 66}, "percent_of_heat_by_frequency_cm-1": {"0 to 20": 13, "20 to 30": 19, "30 to 40": 13, "40 to 50": 21, "50 to 60": 18, "60 to 70": 8, "70 to 80": 4, "over 80": 4}, "percent_of_heat_by_branch": {"1": 33, "2": 33, "3": 30, "4": 2, "5": 1, "6": 1, "7 to 24": 1}, "modes_that_carry_the_most_heat": [{"branch": 3, "at": "q = (1/9, 0, 0)", "equivalent_wavevectors": 6, "frequency_cm-1": 22, "speed_km_per_s": 4.0, "lifetime_ps": 55, "percent_of_heat": 4.1}, {"branch": 2, "at": "q = (1/9, 0, 0)", "equivalent_wavevectors": 6, "frequency_cm-1": 14, "speed_km_per_s": 2.6, "lifetime_ps": 100, "percent_of_heat": 3.2}, {"branch": 1, "at": "q = (1/9, 0, 0)", "equivalent_wavevectors": 6, "frequency_cm-1": 13, "speed_km_per_s": 2.3, "lifetime_ps": 120, "percent_of_heat": 3.0}, {"branch": 3, "at": "q = (0, 0, 1/7)", "equivalent_wavevectors": 2, "frequency_cm-1": 21, "speed_km_per_s": 4.0, "lifetime_ps": 110, "percent_of_heat": 2.8}, {"branch": 3, "at": "q = (1/9, 1/9, 1/7)", "equivalent_wavevectors": 12, "frequency_cm-1": 44, "speed_km_per_s": 3.7, "lifetime_ps": 22, "percent_of_heat": 1.9}, {"branch": 1, "at": "q = (1/9, 1/9, 1/7)", "equivalent_wavevectors": 12, "frequency_cm-1": 24, "speed_km_per_s": 2.1, "lifetime_ps": 59, "percent_of_heat": 1.8}, {"branch": 2, "at": "q = (1/9, 1/9, 1/7)", "equivalent_wavevectors": 12, "frequency_cm-1": 26, "speed_km_per_s": 2.4, "lifetime_ps": 41, "percent_of_heat": 1.5}, {"branch": 3, "at": "q = (1/9, 0, 1/7)", "equivalent_wavevectors": 6, "frequency_cm-1": 32, "speed_km_per_s": 4.1, "lifetime_ps": 22, "percent_of_heat": 1.5}], "heat_capacity_weighted_anharmonic_linewidth_percent_of_frequency": 4.2, "that_linewidth_without_four_phonon_scattering_percent": 2.4, "cubic_forces_at_classical_thermal_displacements_percent_of_harmonic": 28, "four_phonon_percent_of_heat_carrying_phonons_scattering": 20, "tunnelling_percent_of_conductivity": 2}, "structure": {"cell": {"a": 7.944, "c": 9.149}, "sites": [["Cu", "9b", 0.1622, 0.8378, 0], ["V", "3a", 0, 0, 0.1691], ["Te", "3a", 0, 0, 0.448], ["S", "9b", 0.1829, 0.8171, 0.7537]], "relaxed_in": "r²SCAN", "starting_structure": "a calculated one, made by putting other elements into a structure from the Materials Project or the Crystallography Open Database and relaxing it with the learned potential PET-OMat"}, "ground_state": {"method": "r²SCAN", "program": "dft", "energy_above_hull_meV_per_atom": 0, "magnetic_order": "none"}, "notes_on_the_results": {"notes": ["The conductivity would be 30% higher without four-phonon scattering, and 1% lower in the relaxation-time approximation.", "Our own correction for the longest sound waves, which phono3py's mesh samples poorly, gives 11% of the conductivity.", "The grains' walls are taken to scatter every phonon. The conductivity in grains includes 0.09 W/(m K) of tunnelling, which was calculated again with the walls' scattering added to the modes' widths.", "By the fitted force constants, the lowest optical mode at Γ is 83 cm⁻¹, with 63% of its kinetic energy on Cu, 25% on Te and 12% on S; and the lowest mode of the waves that double the cell, at q = (0, 1/2, 1), is 47 cm⁻¹, with 55% of its kinetic energy on Cu, 31% on Te and 14% on S. A mode can be low because its atoms are heavy, so these shares needn't show which atom is held most loosely.", "At 600 K its phonons are strongly damped. Heat then also shifts their frequencies, which is left out, and can change the value by a third or more.", "A separate calculation of its harmonic spectrum, by frozen waves, found no imaginary mode at its own wavevectors."]}, "run_times": {"this_property": ["Drawing of randomly displaced supercells: 1 s on 4 vCPUs (AMD EPYC).", "r²SCAN single point, 58 runs: from 8 s (40 atoms, 9 k-points) to 32 s (32 atoms, 18 k-points) on 16 vCPUs (AMD EPYC), summing to 12 min.", "r²SCAN single point, 116 runs: from 14 s (24 atoms, 2×2×2 k-mesh) to 39 s (40 atoms, 2×2×2 k-mesh) on 4 vCPUs (AMD EPYC), summing to 52 min.", "r²SCAN DFPT permittivity and Born charges with their ground state (8 atoms, 128 k-points, further k-points of its own for the field's response): 13 s on 16 vCPUs (AMD EPYC).", "phono3py and FourPhonon, phonon Boltzmann transport with three-phonon scattering and randomly sampled four-phonon processes, after a fit of force constants to given forces (8 atoms, 1,701 three-phonon q-points): 2.5 min on 16 vCPUs (AMD EPYC).", "Together these used 7.5 vCPU-hours."]}}